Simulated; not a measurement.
{"formula": "LuMnO3", "space_group": "P6_3cm", "property": "relaxed structure and ground state", "method": {"name": "r²SCAN", "program": "dft", "in_general": "The crystal is relaxed with density functional theory in a plane-wave PAW code, using r²SCAN, a meta-GGA functional, with spin. DFT starts from a learned potential's guess (PET-MAD or PET-OMat) where that lies near the starting structure, and from the starting structure too where the guess goes far. A few collinear magnetic orders are tried wherever a moment survives, and the relaxation keeps the starting symmetry unless such an order lowers it. All this is at 0 K, for perfectly ordered crystals, without zero-point energy, spin–orbit coupling, a Hubbard U or long-range dispersion forces."}, "values": {"volume_Å3_per_atom": 11.86, "density_g_per_cm3": 7.78, "formation_energy_eV_per_atom": -3.028, "cohesive_energy_eV_per_atom": 6.24, "band_gap_eV": 1.0, "least_direct_gap_eV": 1.0, "magnetic_order": "ferrimagnetic", "net_spin_moment_μB_per_formula_unit": 1.33, "largest_atomic_spin_moment_μB": 3.17}, "structure": {"cell": {"a": 6.007, "c": 11.387}, "sites": [["Lu", "2a", 0, 0, 0], ["Lu", "4b", "1/3", "2/3", 0.0472], ["Mn", "6c", 0.3336, 0, 0.2769], ["O", "2a", 0, 0, 0.3021], ["O", "4b", "1/3", "2/3", 0.2557], ["O", "6c", 0.3037, 0, 0.1129], ["O", "6c", 0.3625, 0, 0.4405]], "relaxed_in": "r²SCAN", "starting_structure": "a measured one from the Crystallography Open Database", "before_relaxation": {"space_group": "P6_3cm", "cell": {"a": 6.038, "c": 11.361}, "sites": [["Lu", "2a", 0, 0, 0], ["Lu", "4b", "1/3", "2/3", 0.0436], ["Mn", "6c", 0.3355, 0, 0.2747], ["O", "2a", 0, 0, 0.3024], ["O", "4b", "1/3", "2/3", 0.2549], ["O", "6c", 0.307, 0, 0.1097], ["O", "6c", 0.3614, 0, 0.4377]]}}, "measured": ["Measured at 293 K: a = 6.038 Å and c = 11.361 Å (Acta Crystallographica E, 2001; COD 2200582). The relaxed volume is 0.8% smaller. In the measured cell, the relaxed fractional coordinates put every atom within 0.03 Å of its measured place."], "notes_on_the_results": {"notes": ["Relaxed LuMnO₃: space group P6_3cm, 30 atoms in the primitive cell, 11.86 Å³ per atom, 7.78 g/cm³", "Neighbours: Lu1 and Lu2 have 7 O at 2.23 to 2.37 Å. Mn has 5 O (1 at 1.87, 1 at 1.88 and 3 at 2.02 Å) [MnO₅ trigonal bipyramid]. O1 and O2 have 3 Mn at 2.02 Å and 1 Lu at 2.25 to 2.37 Å. O3 and O4 have 1 Mn at 1.87 to 1.88 Å and 3 Lu at 2.23 to 2.28 Å. The shortest Lu–Mn distance is 3.24 Å, Mn–Mn 3.47 Å and Lu–Lu 3.47 Å.", "Formation energy: −3.028 eV per atom, from hcp Lu (space group P6_3/mmc, ferromagnetic in r²SCAN, unlike the real metal; the moments lower it by about 25 meV per atom), antiferromagnetic δ-Mn (space group Im-3m, lower in r²SCAN than its usual form) and O₂ molecules.", "Magnetism: undecided, since the lowest states are too close to rank with confidence. One has opposed spins and no net moment, and the results here are for another, which is ferrimagnetic, with a net moment of 1.33 μB per formula unit (μ₀M = 0.262 T). Spins are opposed in 2/3 of the Mn–Mn pairs at 3.47 Å. The moments within atomic spheres, whose radii are about 0.4 of each atom's shortest bond and so grow with it, are Mn 3.17 and −3.09 μB.", "This is the lowest state found from 13 collinear starts. On the structure relaxed from parallel spins, rougher runs with fewer k-points give the states these energies in meV per Mn, by the share of Mn–Mn pairs that are opposed: this order (2/3 at 3.49 Å and 2/9 at 6.03 Å), −55; 2/3 at 3.49 Å and 28% at 6.03 Å, −55; 2/3 at 3.49 Å and 2/3 at 6.03 Å, −52; 4/9 at 3.49 Å and 4/9 at 6.03 Å, −33; parallel, 0. With each relaxed and with the full k-points, this state lies 58 meV per Mn below parallel spins. The list leaves out further states, from −33 up. In the list, the state at 0 is a metal.", "Band gap (r²SCAN): 1.00 eV, direct, at Γ. Both edges belong to the majority spin."], "on_the_method": {"caveats": ["Its ground state is ferrimagnetic by opposed spins, unequal in size or number, on sites that are all alike in the starting structure."]}}, "run_times": {"this_calculation": ["r²SCAN single point (30 atoms, 32 k-points, spin-polarised): 27 s on 4 vCPUs (AMD EPYC).", "r²SCAN single point, 20 runs (spin-polarised): from 14 s (30 atoms, 75 k-points, light settings) to 3.8 min (60 atoms, 72 k-points) on 16 vCPUs, summing to 21 min.", "r²SCAN relaxation, 4 runs (spin-polarised): from 30 s (30 atoms, 32 k-points, 5 steps) to 76 s (30 atoms, 75 k-points, 5 steps) on 16 vCPUs, summing to 3.8 min.", "r²SCAN single point with band energies, 2 runs (30 atoms, 144 k-points, spin-polarised): 63 s (bands at 51 k-points) and 64 s (bands at 5 k-points) on 16 vCPUs.", "Together these used 7.2 vCPU-hours."]}}